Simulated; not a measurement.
{"step": "Zn(C2H5)F* → Zn(C2H5)* + F*", "face": "Pt(111)", "about": "Part of a network of reactions for the thermal atomic layer deposition of Pt on itself. The slab was cut from the crystal at rev-vdW-DF2's lattice (a = 3.954 Å), and is 6.8 Å thick, with its lowest 50% of atoms held. In rev-vdW-DF2's tests of this slab with Cl, CO and an adatom, a finer k-mesh than the energies' moved an energy of adsorption by up to 0.02 eV (1.5%), a wider cell (where the site was the same) by 0.03 eV (1.7%), and more held layers by 0.04 eV (2.7%), where the percentages are of those energies' mean size.", "method": "Plane-wave PAW DFT in our DFT code. rev-vdW-DF2 made the structures and vibrations, from starts that learned potentials proposed, and r²SCAN+rVV10, optB88-vdW and RPBE are single points on those structures. optB88-vdW is close kin to rev-vdW-DF2, so their agreement shows little, and RPBE has no dispersion, so it binds large fragments too weakly. A star marks what is adsorbed. Each fragment is alone in its cell on a clean face, where a film that grows is crowded and rough. Energies are electronic, with no zero-point energy unless they say so. The slab is Pt76, with its lowest 38 atoms held, in a cell of 1.29 nm² by 25 Å, with a dipole correction. Its k-mesh is 2×2 shifted for structures and 3×3 shifted for energies, which are extrapolated from a Gaussian smearing of 0.2 eV. Each energy had a search for lower electronic states. rev-vdW-DF2's also tested for a magnet, and the other methods have spin only where it found one. Wavenumbers are with the slab held still, so by the reduced mass the stretch of a bond to one of its atoms is too low, by up to about half where that atom is much the lighter. Reactants and products are each at their lowest found, and apart, from runs that aren't among those timed here. Free molecules and solids were relaxed in rev-vdW-DF2 too, in cells and meshes of their own, and each method has one cutoff for them and the slab. Atoms count as bonded within 1.22 times the sum of their covalent radii plus 0.1 Å, and hollows of different stacking aren't told apart.", "search": "The learned potential PET-MAD began 18 scans and 40 guesses with the bonds half made, and refined the lowest, which it also tried at 24 other places. Another learned potential climbed from 32 copies of the lowest tops. DFT tried 4 of the lowest paths, and a lower one may exist. Moves between sites and conformers are taken to be faster than the step. One calculator jumped between all these structures, which is the likely cause of any warning on its trajectory's energy.", "known_errors": ["Against 15 barriers of small molecules on Ru, Rh, Ir and NiAl, derived from measurements (three are those of functionals that match molecular beams, one of them RPBE), the mean absolute error was 0.41 eV (46% of the mean size) in rev-vdW-DF2, 0.50 (55%) in r²SCAN+rVV10, 0.35 (39%) in optB88-vdW and 0.16 (18%) in RPBE. On average rev-vdW-DF2 put the 7 from the gas 0.56 eV (77%) too low, the 5 splittings on the surface 0.29 eV (31%) too low and the 3 recombinations 0.28 eV (22%) too high. In rev-vdW-DF2, 29 differences between them of over 0.2 eV (0.87 on average) were 58% off, and 86% had the right sign. So rev-vdW-DF2 missed our pass mark (0.2 eV and 25%, with differences under 50% off and 85% right in sign). RPBE met it. Trends between faces are barely tested. No measured case had a halogen, a precursor or a large ligand, or was on Mo or a silicide.", "In all 26 whole reactions that were checked against tabulated enthalpies (of metal halides, carbonyls and RuO₄), all four methods put the way from the gaseous precursor to the film too far uphill, by a mean 1.6 to 1.9 eV a molecule (47% to 57% of the mean size). Their spread doesn't show this error, and how it's shared among the steps is unknown.", "A random 162 steps were searched again on PET-MAD alone, about three times as hard and from another seed. In rev-vdW-DF2 its top was over 0.1 eV lower (about 14% of a typical barrier) in 24, and that much higher in 11. Only 10 of the lower ones were converged saddles that lead to the products, and those were at most 0.5 eV lower.", "As a test of the program alone, VASP made r²SCAN+rVV10 single points on the same structures for 1099 steps of smaller fragments without spin. Its barriers differed from our DFT code's by a mean 0.004 eV (0.6% of their mean size), and by at most 0.03."], "outcome": "The top is a saddle that was converged on DFT's forces, with a negative curvature along its mode. DFT relaxations from its two sides gave the structures before and after it. Those could stop at 0.05 eV/Å, so either may be a shelf and no true minimum.", "top_above_the_reactants_eV": {"rev-vdW-DF2": 0.33, "r²SCAN+rVV10": 0.41, "optB88-vdW": 0.35, "RPBE": 0.17, "range": "0.24 eV, 76% of their mean size (0.08 eV without RPBE)"}, "top_above_the_free_molecule_eV": {"rev-vdW-DF2": -0.82, "r²SCAN+rVV10": -1.18, "optB88-vdW": -0.88, "RPBE": -0.02, "range": "1.16 eV, 160% of their mean size (0.36 eV without RPBE)", "signs": "too near zero to tell"}, "reaction_energy_eV": {"rev-vdW-DF2": 0.32, "r²SCAN+rVV10": 0.36, "optB88-vdW": 0.36, "RPBE": 0.16, "range": "0.20 eV, 67% of their mean size (0.04 eV without RPBE)", "signs": "agree"}, "rates": {"about": "By transition-state theory, at kT/h over the highest in free energy of the top and the two sides, with no tunnelling, diffusion or count of equivalent paths. Where two fragments meet, a constant is per site, and is to be multiplied by both coverages. The adsorbate's atoms vibrate harmonically on a rigid slab, with imaginary modes and those under 50 cm⁻¹ raised to that, which understates the entropy of what is loosely bound.", "°C": [200, 300, 400], "forward": {"rev-vdW-DF2_zero_point_change_to_the_top_eV": 0.01, "rev-vdW-DF2_prefactor_over_the_top_at_300_°C_per_s": "3.9e+12", "log10_rate_constant_per_s": {"rev-vdW-DF2": [8.9, 9.6, 10.0], "r²SCAN+rVV10": [8.1, 8.9, 9.5], "optB88-vdW": [8.7, 9.4, 9.9], "RPBE": [10.7, 11.0, 11.3], "range": [2.6, 2.1, 1.8], "range_without_RPBE": [0.8, 0.7, 0.5]}}, "backward": {"rev-vdW-DF2_zero_point_change_to_the_top_eV": 0.0, "rev-vdW-DF2_prefactor_over_the_top_at_300_°C_per_s": "1.7e+12", "log10_rate_constant_per_s": {"rev-vdW-DF2": [12.1, 12.1, 12.1], "r²SCAN+rVV10": [11.7, 11.8, 11.9], "optB88-vdW": [12.3, 12.3, 12.3], "RPBE": [12.1, 12.2, 12.2], "range": [0.6, 0.5, 0.4], "range_without_RPBE": [0.6, 0.5, 0.4]}}, "from_the_gas": {"about": "Of an ideal gas that is trapped at every collision, and then either leaves or takes this step, on 15 sites a nm².", "collisions_per_site_and_s_at_10_Pa": [7600.0, 6900.0, 6400.0], "log10_chance_per_collision": {"rev-vdW-DF2": [0.0, 0.0, 0.0], "r²SCAN+rVV10": [0.0, 0.0, 0.0], "optB88-vdW": [0.0, 0.0, 0.0], "RPBE": [-4.0, -3.8, -3.7], "range": [4.0, 3.8, 3.7], "range_without_RPBE": [0.0, 0.0, 0.0]}}}, "in_rev-vdW-DF2": {"apart": {"Zn(C2H5)F*": "Zn to 2 Pt; F to 1 Pt", "Zn(C2H5)*": "Zn to 3 Pt", "F*": "F to 1 Pt"}, "along_the_path": {"before": {"eV_against_the_top_on_the_structures_mesh": -0.32, "parting_Zn1–F9_Å": 1.94, "bonded": "Zn to 2 Pt; F to 1 Pt"}, "top": {"eV_against_the_top_on_the_structures_mesh": 0.0, "parting_Zn1–F9_Å": 3.68, "bonded": "Zn to 2 Pt; F to 1 Pt"}, "after": {"eV_against_the_top_on_the_structures_mesh": -0.05, "parting_Zn1–F9_Å": 4.2, "bonded": "Zn to 3 Pt; F to 1 Pt"}}, "at_the_top": {"bonds_to_the_slab_Å": {"Zn1–Pt(s)": [2.51, 2.56], "F9–Pt(s)": [1.98]}, "own_bonds_Å": {"Zn1–C2": 1.97, "C2–H3": 1.1, "C2–H4": 1.1, "C2–C5": 1.52, "C5–H6": 1.1, "C5–H7": 1.1, "C5–H8": 1.1}, "bader_charge_e": -0.06, "bader_charges_e": {"Zn1": 0.66, "C2": -0.24, "H3": 0.01, "H4": 0.03, "C5": 0.04, "H6": 0.0, "H7": 0.01, "H8": -0.0, "F9": -0.56}, "work_function_eV": {"clean": 5.95, "with_it": 5.75}, "d_band_centre_of_the_bonded_atoms_when_clean_eV": -2.18, "largest_move_of_a_slab_atom_Å": 0.07, "wavenumbers_cm-1": "36i 34i 35 44 80 91 92 147 219 226 460 491 622 888 919 988 1096 1203 1359 1401 1436 1439 2917 2961 2979 3000 3026", "structure_Å": "Zn1 0.00 0.00 2.10; C2 0.54 0.18 3.98; H3 -0.13 -0.47 4.56; H4 0.32 1.23 4.22; C5 2.01 -0.17 4.16; H6 2.66 0.47 3.55; H7 2.31 -0.03 5.21; H8 2.23 -1.21 3.89; F9 0.75 3.60 2.05; Pt(s) 1.10 0.90 -0.03; Pt(s) -1.20 -0.78 0.04; Pt(s) 0.74 3.69 0.07"}}, "notes": ["No barrier was sought between the gas and its adsorbed state."], "run_times": ["a search for a fragment's poses with the learned potential PET-MAD (85 atoms): 657 s on 16 vCPUs (AMD EPYC).", "a search for a step's saddles with the learned potential PET-MAD (85 atoms): 2,105 s on 16 vCPUs (Intel Xeon).", "rev-vdW-DF2 search for a saddle and its ends in our DFT code, with the learned potential PET-MAD choosing the steps, 2 runs (85 atoms): 1,093 to 1,376 s each on 16 vCPUs (Intel Xeon).", "rev-vdW-DF2 relaxation of a slab in our DFT code (76 atoms): 85 s on 16 vCPUs (Intel Xeon).", "rev-vdW-DF2 single point on a slab in our DFT code, with a search for lower electronic states, 3 runs (76 to 85 atoms): 26 to 639 s each on 16 vCPUs (AMD EPYC).", "r²SCAN+rVV10 single point on a slab in our DFT code, with a search for lower electronic states, 2 runs (76 to 85 atoms): 201 to 264 s each on 16 vCPUs (AMD EPYC).", "optB88-vdW single point on a slab in our DFT code, with a search for lower electronic states, 2 runs (76 to 85 atoms): 106 to 119 s each on 16 vCPUs (AMD EPYC).", "RPBE single point on a slab in our DFT code, with a search for lower electronic states, 2 runs (76 to 85 atoms): 88 to 89 s each on 16 vCPUs (AMD EPYC, Intel Xeon).", "searches for saddles and their ends with a learned potential, and not DFT (85 atoms): 21 s on one shared H100.", "rev-vdW-DF2 force constants of an adsorbate by finite differences in our DFT code, 2 runs (85 atoms): 627 to 1,300 s each on 16 vCPUs (AMD EPYC, Intel Xeon)."]}